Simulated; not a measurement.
{"formula": "Ho3NSe3", "space_group": "C2/c", "property": "refractive index and optical absorption", "method": {"name": "r²SCAN by independent particles, moved to HSE06's gap, without excitons, local fields, phonons or spin–orbit coupling", "program": "our DFT code", "known_error": "We have no test with 4f electrons held in the core, and in our tests on 54 other crystals with direct gaps over 1.2 eV, it missed the refractive index measured below the gap by 3% on average."}, "notes": ["The 4f electrons of Ho are held in the core, so every transition from or to them is missing, and the real crystal can absorb light below these onsets.", "The onsets share the error of HSE06's gap. In our tests on six semiconductors with 4f electrons in the core, HSE06's gap was narrower than the measured one, mostly an edge of absorption, by 0.35 eV on average and by up to 0.6.", "The remaining notes are on the crystal's structure and ground state.", "Ho is calculated as trivalent, with its 4f electrons held in the core, so their moment and levels are left out. Its PAW file is pslibrary's, regenerated with an added f projector that was set by agreement with VASP.", "The gap in r²SCAN is typically 20 to 30% too narrow, by our tests."], "caution": "The crystal's structure or ground state is in some doubt; see the notes after the results.", "structure": {"cell": {"a": 11.512, "b": 10.091, "c": 12.498, "beta": 112.93}, "sites": [["Ho", "8f", 0.0747, 0.1378, 0.1229], ["Ho", "8f", 0.1809, 0.159, 0.8828], ["Ho", "8f", 0.1807, 0.428, 0.3871], ["N", "8f", 0.2426, 0.1328, 0.0761], ["Se", "8f", 0.0722, 0.1451, 0.627], ["Se", "8f", 0.0802, 0.414, 0.1409], ["Se", "8f", 0.1739, 0.1327, 0.3721]], "relaxed_in": "r²SCAN", "starting_structure": "a calculated one from the Materials Project"}, "values": {"refractive_index_at_long_wavelengths": 2.55, "electronic_permittivity": 6.51, "refractive_index_at_589_nm": 2.74, "refractive_index_at_589_nm_by_polarisation": {"along b": 2.7, "at 49° from a": 2.75, "at 26° from c": 2.78}, "birefringence_at_long_wavelengths": 0.062, "birefringence_at_589_nm": 0.079, "abbe_number": null, "onset_of_direct_absorption_at_1_per_μm_eV": 2.98, "onset_above_band_gap_eV": 0.64, "onset_of_direct_absorption_at_10_per_μm_eV": 3.4, "direct_absorption_at_589_nm_per_μm": 0, "efficiency_of_an_ideal_solar_cell_0.5_μm_thick_by_direct_absorption_percent": 4.7}, "ground_state": {"method": "r²SCAN", "program": "our DFT code", "energy_above_hull_meV_per_atom": 0, "magnetic_order_without_4f_moments": "none"}, "notes_on_the_results": {"notes": ["Every transition is moved up by 0.42 eV, which makes the least direct gap 2.34 eV, as in HSE06. That is also its band gap.", "The transition across r²SCAN's least direct gap, at Γ, is weak: its Kane energy 2|p|²/m is 0.03 eV, as a mean over polarisations. The first transition at that point whose mean Kane energy is 1 eV or more lies 0.80 eV higher.", "Direct absorption that is under 1 per μm, but can still matter in a thick piece, begins at the least direct gap of 2.34 eV.", "Some polarisation reaches 1 per μm at 2.95 eV, and at 3.03 eV all of them do, a spread of 0.08 eV. The first polarisation lies along b and the last at 37° from c, 90° apart.", "Up to 9 eV, the mean ε₂, smoothed by 0.1 eV, has a peak of 8.4 at 4.5 eV.", "The mean index rises by 0.1768 from 656 to 486 nm, for an Abbe number of 9.8, which doesn't count, since the crystal absorbs at or near those wavelengths.", "Sunlight (AM1.5G) offers 8.4 mA/cm² above the band gap of 2.34 eV, of which a film 500 nm thick on a mirror, with no reflection at its front, absorbs 2.6. With only the radiative loss of a perfect absorber with that gap, a film's efficiency would be 4.7%.", "The remaining notes are on the crystal's structure and ground state.", "Learned potentials relaxed some other structures of this formula and put them higher, and DFT didn't calculate them, so one may still be lower."]}, "run_times": {"this_property": ["Our DFT code, HSE06 single point with band energies (28 atoms, 18 k-points, bands at 3 k-points): 6.1 min on 32 vCPUs (AMD EPYC).", "Our DFT code, r²SCAN single point with independent-particle optics (28 atoms, 30 k-points, 355 bands, k·p interpolation between the k-points): 83 s on 16 vCPUs (AMD EPYC).", "Our DFT code, r²SCAN single point with independent-particle optics (28 atoms, 30 k-points, 1 k-point for the optics, 108 empty bands): 26 s on 16 vCPUs (AMD EPYC).", "Together these used 3.7 vCPU-hours."]}}